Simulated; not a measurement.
{"formula": "La2Ni3PdGa2", "space_group": "P3m1", "property": "Bader charges", "method": {"name": "r²SCAN, with Bader's analysis of the density", "program": "our DFT code", "known_error": "In our tests on over 100 crystals, our DFT code's and VASP's mean charges of an element differed by 0.01 e in the median, and by about 0.3 e at most, in perchlorates, where our DFT code's match a calculation with all the electrons."}, "notes": ["Sites are numbered by element in the order of the structure's list, and are given only where an element's atoms differ by 0.05 e or more.", "A Bader charge is not an oxidation state: in a salt it's usually smaller, and in an alloy it also counts how the atoms share the space.", "Our own script averages the atoms' charges, and gives any maximum of the density on a bond between two like atoms of a non-metal or metalloid to those atoms.", "Electrons between the atoms, as in an electride, count as an atom's unless the density has a maximum there."], "values": {"mean_charges_e": {"La": 1.44, "Ni": -0.59, "Pd": -0.96, "Ga": -0.07}, "charges_of_unlike_sites_e": {"Ga1": -0.17, "Ga2": 0.03}, "mean_basin_volumes_Å3": {"La": 22.8, "Ni": 16.3, "Pd": 21.4, "Ga": 17.6}}, "structure": {"cell": {"a": 4.237, "c": 9.719}, "sites": [["La", "1a", 0, 0, 0], ["La", "1b", "1/3", "2/3", 0.4895], ["Ni", "1a", 0, 0, 0.2817], ["Ni", "1a", 0, 0, 0.6917], ["Ni", "1b", "1/3", "2/3", 0.203], ["Pd", "1b", "1/3", "2/3", 0.8052], ["Ga", "1c", "2/3", "1/3", 0.2438], ["Ga", "1c", "2/3", "1/3", 0.7278]], "relaxed_in": "r²SCAN", "starting_structure": "a calculated one from the Open Quantum Materials Database"}, "ground_state": {"method": "r²SCAN", "program": "our DFT code", "energy_above_hull_meV_per_atom": 39, "magnetic_order": "none"}, "run_times": {"this_property": ["Our DFT code, r²SCAN single point with Bader charges (8 atoms, 576 k-points): 51 s on 4 vCPUs (AMD EPYC)."]}}